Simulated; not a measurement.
{"formula": "BaAl2Se4", "space_group": "Cccm", "property": "band gap under pressure", "method": {"name": "r²SCAN+rVV10, from cells of slightly less and more volume with the shape and atoms relaxed, at 0 K", "program": "dft", "known_error": "In our tests of r²SCAN on nine mostly stiff crystals without moments, the gap's dE/d ln V was on average 1.0 eV from the measured one and its dE/dP 7 meV per GPa, though a soft crystal's error per GPa can be many times that."}, "notes": ["The remaining notes are on the crystal's structure and ground state.", "The gap in r²SCAN+rVV10 is typically 20 to 30% too narrow, by our tests."], "caution": "Some of these results are doubtful; see the notes after them.", "structure": {"cell": {"a": 6.192, "b": 11.353, "c": 11.385}, "sites": [["Ba", "4a", 0, 0, 0.25], ["Al", "8l", 0.0007, 0.2568, 0], ["Se", "8k", 0.25, 0.25, 0.1612], ["Se", "8l", 0.2404, 0.911, 0]], "relaxed_in": "r²SCAN+rVV10", "starting_structure": "a calculated one from the Materials Project"}, "values": {"gap_slope_with_pressure_meV_per_GPa": 0.1, "gap_slope_with_log_volume_eV": 0.0, "least_direct_gap_slope_with_log_volume_eV": null, "hydrostatic_bulk_modulus_GPa": 32.5}, "ground_state": {"method": "r²SCAN+rVV10", "program": "dft", "energy_above_hull_meV_per_atom": 0, "band_gap_eV": 3.48, "magnetic_order": "none"}, "notes_on_the_results": {"notes": ["With 2% less and more volume (steps of 0.02 in ln V), and the shape and atoms relaxed, the pressure changes by +0.68 and −0.62 GPa, which is a bulk modulus of 32.5 GPa. Each 1% of volume changes a by 0.19%, b by 0.41% and c by 0.39%.", "The r²SCAN+rVV10 gap changes by −1 meV when squeezed and by −1 meV when stretched, so dE/d ln V is 0.00 eV and dE/dP is 0.1 meV per GPa. The two sides differ, so that slope is rough.", "The least direct gap changes by −9 meV when squeezed and by −8 meV when stretched. Those make no single slope. The squeezed side alone gives a dE/d ln V of 0.43 eV and the stretched side −0.42, and neither counts as a result.", "A slope of under 1 eV in the volume is within the method's error, so even its sign is unsure."]}, "run_times": {"this_property": ["r²SCAN+rVV10 relaxation in a fixed cell, 6 runs (14 atoms, 108 k-points): from 10 s (1 step) to 26 s (4 steps) on 16 vCPUs (AMD EPYC), summing to 2.0 min.", "r²SCAN+rVV10 single point with band energies, 3 runs (14 atoms, 24 k-points, bands at 23 k-points): 7 to 9 s each on 16 vCPUs (AMD EPYC), summing to 25 s.", "Together these used 39 vCPU-minutes."]}}